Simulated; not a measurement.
{"series": "recombinative desorption, as the reaction changes (crystal: GaAs; face: (110); cover of the other sites: none; site: two bonded surface atoms)", "what_changes": "the reaction", "about": "These values are gathered from the members' own records, and the series may have further members that aren't given here. A pair of members is compared in the methods that have both. The methods disagree on it if two put it in opposite orders, each by more than any stated margin, and it's otherwise too close to tell if one is within that margin. Signs are counted likewise. A percentage is null where the mean size is within the margin. Agreement between methods doesn't show that they're right.", "quantities": [{"quantity": "the barrier from the lowest earlier minimum on the surface to the saddle, in eV", "methods_and_checks": ["Plane-wave PAW DFT on slabs in the DFT code, with no zero-point terms. A learned potential proposed the structures, r²SCAN+rVV10 converged them, and any other method is a single point on those. This sort of step missed our check against measurements. Against 6 measured barriers to the desorption of H₂ from Si, Ge and diamond, and of HCl and HBr from Ge, with zero-point terms added and the lowest of our mechanisms for each, r²SCAN+rVV10 was off by 0.33 eV on average (15% of their mean size), and too high in 4. On the same structures the error was 0.34 eV (15%) in HSE06-D3(BJ), 0.43 eV (19%) in rev-vdW-DF2, 0.49 eV (21%) in RPBE. Of 8 differences over 0.3 eV between those cases, r²SCAN+rVV10 had the right sign in 8, and was off by 0.63 eV (39%) on average. Most of the references rest on desorption peaks with an assumed prefactor, and are uncertain by about 15%. The largest misses, on diamond, are each for one mechanism. RPBE has no dispersion term, so can put a state that dispersion binds, as it does a large adsorbed molecule, far too high. The methods' agreement is therefore also counted without it."], "members": [{"member": "CH₃* + H* → CH₄(g), at two bonded surface atoms (Ga–CH₃ and As–H)", "note": "Its own record lists a doubt.", "r²SCAN+rVV10": 1.54, "HSE06-D3(BJ)": 1.62, "rev-vdW-DF2": 1.45, "RPBE": 1.48, "ωB97M-V": 1.81}, {"member": "Cl* + H* → HCl(g), at two bonded surface atoms (Ga–Cl and As–H)", "r²SCAN+rVV10": 1.36, "HSE06-D3(BJ)": 1.42, "rev-vdW-DF2": 1.27, "RPBE": 1.27, "ωB97M-V": 1.63}, {"member": "C₂H₅* + H* → C₂H₆(g), at two bonded surface atoms (Ga–C₂H₅ and As–H)", "note": "Its own record lists a doubt.", "r²SCAN+rVV10": 1.47, "HSE06-D3(BJ)": 1.55, "rev-vdW-DF2": 1.39, "RPBE": 1.44, "ωB97M-V": 1.74}, {"member": "H* + H* → H₂(g), at two bonded surface atoms (Ga–H and As–H)", "note": "Its own record lists a doubt.", "r²SCAN+rVV10": 1.38, "HSE06-D3(BJ)": 1.45, "rev-vdW-DF2": 1.28, "RPBE": 1.28, "ωB97M-V": 1.64}], "agreement": {"margin": 0.03, "all methods but RPBE": {"on_each_member's_sign": {"agree": 4, "disagree": 0}, "on_each_pair's_order": {"agree": 5, "disagree": 0, "too_close_to_tell": 1}}, "all methods": {"on_each_member's_sign": {"agree": 4, "disagree": 0}, "on_each_pair's_order": {"agree": 5, "disagree": 0, "too_close_to_tell": 1}}, "HSE06-D3(BJ) against r²SCAN+rVV10": {"on_each_member's_sign": {"agree": 4, "disagree": 0}, "on_each_pair's_order": {"agree": 5, "disagree": 0, "too_close_to_tell": 1}, "mean_difference": 0.0725, "mean_absolute_difference_as_percent_of_the_mean_size": 5.0, "mean_absolute_difference_in_changes_between_members_as_percent_of_their_mean_size": 11.1}, "rev-vdW-DF2 against r²SCAN+rVV10": {"on_each_member's_sign": {"agree": 4, "disagree": 0}, "on_each_pair's_order": {"agree": 5, "disagree": 0, "too_close_to_tell": 1}, "mean_difference": -0.09, "mean_absolute_difference_as_percent_of_the_mean_size": 6.3, "mean_absolute_difference_in_changes_between_members_as_percent_of_their_mean_size": 9.5}, "ωB97M-V against r²SCAN+rVV10": {"on_each_member's_sign": {"agree": 4, "disagree": 0}, "on_each_pair's_order": {"agree": 5, "disagree": 0, "too_close_to_tell": 1}, "mean_difference": 0.267, "mean_absolute_difference_as_percent_of_the_mean_size": 18.6, "mean_absolute_difference_in_changes_between_members_as_percent_of_their_mean_size": 4.8}, "RPBE against r²SCAN+rVV10": {"on_each_member's_sign": {"agree": 4, "disagree": 0}, "on_each_pair's_order": {"agree": 5, "disagree": 0, "too_close_to_tell": 1}, "mean_difference": -0.07, "mean_absolute_difference_as_percent_of_the_mean_size": 4.9, "mean_absolute_difference_in_changes_between_members_as_percent_of_their_mean_size": 38.1}}}, {"quantity": "the largest rise on the whole way from the reactants to the products, any desorption included, in eV", "methods_and_checks": ["Plane-wave PAW DFT on slabs in the DFT code, with no zero-point terms. A learned potential proposed the structures, r²SCAN+rVV10 converged them, and any other method is a single point on those. This sort of step missed our check against measurements. Against 6 measured barriers to the desorption of H₂ from Si, Ge and diamond, and of HCl and HBr from Ge, with zero-point terms added and the lowest of our mechanisms for each, r²SCAN+rVV10 was off by 0.33 eV on average (15% of their mean size), and too high in 4. On the same structures the error was 0.34 eV (15%) in HSE06-D3(BJ), 0.43 eV (19%) in rev-vdW-DF2, 0.49 eV (21%) in RPBE. Of 8 differences over 0.3 eV between those cases, r²SCAN+rVV10 had the right sign in 8, and was off by 0.63 eV (39%) on average. Most of the references rest on desorption peaks with an assumed prefactor, and are uncertain by about 15%. The largest misses, on diamond, are each for one mechanism. RPBE has no dispersion term, so can put a state that dispersion binds, as it does a large adsorbed molecule, far too high. The methods' agreement is therefore also counted without it."], "members": [{"member": "CH₃* + H* → CH₄(g), at two bonded surface atoms (Ga–CH₃ and As–H)", "note": "Its own record lists a doubt.", "r²SCAN+rVV10": 1.54, "HSE06-D3(BJ)": 1.62, "rev-vdW-DF2": 1.45, "RPBE": 1.48, "ωB97M-V": 1.81}, {"member": "Cl* + H* → HCl(g), at two bonded surface atoms (Ga–Cl and As–H)", "r²SCAN+rVV10": 1.36, "HSE06-D3(BJ)": 1.42, "rev-vdW-DF2": 1.27, "RPBE": 1.27, "ωB97M-V": 1.63}, {"member": "C₂H₅* + H* → C₂H₆(g), at two bonded surface atoms (Ga–C₂H₅ and As–H)", "note": "Its own record lists a doubt.", "r²SCAN+rVV10": 1.47, "HSE06-D3(BJ)": 1.55, "rev-vdW-DF2": 1.39, "RPBE": 1.44, "ωB97M-V": 1.74}, {"member": "H* + H* → H₂(g), at two bonded surface atoms (Ga–H and As–H)", "note": "Its own record lists a doubt.", "r²SCAN+rVV10": 1.38, "HSE06-D3(BJ)": 1.45, "rev-vdW-DF2": 1.28, "RPBE": 1.28, "ωB97M-V": 1.64}], "agreement": {"margin": 0.03, "all methods but RPBE": {"on_each_member's_sign": {"agree": 4, "disagree": 0}, "on_each_pair's_order": {"agree": 5, "disagree": 0, "too_close_to_tell": 1}}, "all methods": {"on_each_member's_sign": {"agree": 4, "disagree": 0}, "on_each_pair's_order": {"agree": 5, "disagree": 0, "too_close_to_tell": 1}}, "HSE06-D3(BJ) against r²SCAN+rVV10": {"on_each_member's_sign": {"agree": 4, "disagree": 0}, "on_each_pair's_order": {"agree": 5, "disagree": 0, "too_close_to_tell": 1}, "mean_difference": 0.0725, "mean_absolute_difference_as_percent_of_the_mean_size": 5.0, "mean_absolute_difference_in_changes_between_members_as_percent_of_their_mean_size": 11.1}, "rev-vdW-DF2 against r²SCAN+rVV10": {"on_each_member's_sign": {"agree": 4, "disagree": 0}, "on_each_pair's_order": {"agree": 5, "disagree": 0, "too_close_to_tell": 1}, "mean_difference": -0.09, "mean_absolute_difference_as_percent_of_the_mean_size": 6.3, "mean_absolute_difference_in_changes_between_members_as_percent_of_their_mean_size": 9.5}, "ωB97M-V against r²SCAN+rVV10": {"on_each_member's_sign": {"agree": 4, "disagree": 0}, "on_each_pair's_order": {"agree": 5, "disagree": 0, "too_close_to_tell": 1}, "mean_difference": 0.267, "mean_absolute_difference_as_percent_of_the_mean_size": 18.6, "mean_absolute_difference_in_changes_between_members_as_percent_of_their_mean_size": 4.8}, "RPBE against r²SCAN+rVV10": {"on_each_member's_sign": {"agree": 4, "disagree": 0}, "on_each_pair's_order": {"agree": 5, "disagree": 0, "too_close_to_tell": 1}, "mean_difference": -0.07, "mean_absolute_difference_as_percent_of_the_mean_size": 4.9, "mean_absolute_difference_in_changes_between_members_as_percent_of_their_mean_size": 38.1}}}, {"quantity": "the reaction energy, in eV", "methods_and_checks": ["Plane-wave PAW DFT on slabs in the DFT code, with no zero-point terms. A learned potential proposed the structures, r²SCAN+rVV10 converged them, and any other method is a single point on those. This sort of step missed our check against measurements. Against 6 measured barriers to the desorption of H₂ from Si, Ge and diamond, and of HCl and HBr from Ge, with zero-point terms added and the lowest of our mechanisms for each, r²SCAN+rVV10 was off by 0.33 eV on average (15% of their mean size), and too high in 4. On the same structures the error was 0.34 eV (15%) in HSE06-D3(BJ), 0.43 eV (19%) in rev-vdW-DF2, 0.49 eV (21%) in RPBE. Of 8 differences over 0.3 eV between those cases, r²SCAN+rVV10 had the right sign in 8, and was off by 0.63 eV (39%) on average. Most of the references rest on desorption peaks with an assumed prefactor, and are uncertain by about 15%. The largest misses, on diamond, are each for one mechanism. RPBE has no dispersion term, so can put a state that dispersion binds, as it does a large adsorbed molecule, far too high. The methods' agreement is therefore also counted without it."], "members": [{"member": "CH₃* + H* → CH₄(g), at two bonded surface atoms (Ga–CH₃ and As–H)", "note": "Its own record lists a doubt.", "r²SCAN+rVV10": -0.15, "HSE06-D3(BJ)": -0.09, "rev-vdW-DF2": -0.29, "RPBE": -0.69, "ωB97M-V": -0.09}, {"member": "Cl* + H* → HCl(g), at two bonded surface atoms (Ga–Cl and As–H)", "r²SCAN+rVV10": 1.31, "HSE06-D3(BJ)": 1.35, "rev-vdW-DF2": 1.12, "RPBE": 0.72, "ωB97M-V": 1.32}, {"member": "C₂H₅* + H* → C₂H₆(g), at two bonded surface atoms (Ga–C₂H₅ and As–H)", "note": "Its own record lists a doubt.", "r²SCAN+rVV10": -0.13, "HSE06-D3(BJ)": -0.06, "rev-vdW-DF2": -0.26, "RPBE": -0.77, "ωB97M-V": -0.07}, {"member": "H* + H* → H₂(g), at two bonded surface atoms (Ga–H and As–H)", "note": "Its own record lists a doubt.", "r²SCAN+rVV10": 0.17, "HSE06-D3(BJ)": 0.22, "rev-vdW-DF2": 0.0, "RPBE": -0.18, "ωB97M-V": 0.23}], "agreement": {"margin": 0.03, "all methods but RPBE": {"on_each_member's_sign": {"agree": 3, "disagree": 0, "too_close_to_tell": 1}, "on_each_pair's_order": {"agree": 5, "disagree": 0, "too_close_to_tell": 1}}, "all methods": {"on_each_member's_sign": {"agree": 3, "disagree": 1}, "on_each_pair's_order": {"agree": 5, "disagree": 0, "too_close_to_tell": 1}}, "HSE06-D3(BJ) against r²SCAN+rVV10": {"on_each_member's_sign": {"agree": 4, "disagree": 0}, "on_each_pair's_order": {"agree": 5, "disagree": 0, "too_close_to_tell": 1}, "mean_difference": 0.055, "mean_absolute_difference_as_percent_of_the_mean_size": 12.5, "mean_absolute_difference_in_changes_between_members_as_percent_of_their_mean_size": 2.1}, "rev-vdW-DF2 against r²SCAN+rVV10": {"on_each_member's_sign": {"agree": 3, "disagree": 0, "too_close_to_tell": 1}, "on_each_pair's_order": {"agree": 5, "disagree": 0, "too_close_to_tell": 1}, "mean_difference": -0.157, "mean_absolute_difference_as_percent_of_the_mean_size": 35.8, "mean_absolute_difference_in_changes_between_members_as_percent_of_their_mean_size": 4.5}, "ωB97M-V against r²SCAN+rVV10": {"on_each_member's_sign": {"agree": 4, "disagree": 0}, "on_each_pair's_order": {"agree": 5, "disagree": 0, "too_close_to_tell": 1}, "mean_difference": 0.0475, "mean_absolute_difference_as_percent_of_the_mean_size": 10.8, "mean_absolute_difference_in_changes_between_members_as_percent_of_their_mean_size": 3.2}, "RPBE against r²SCAN+rVV10": {"on_each_member's_sign": {"agree": 3, "disagree": 1}, "on_each_pair's_order": {"agree": 5, "disagree": 0, "too_close_to_tell": 1}, "mean_difference": -0.53, "mean_absolute_difference_as_percent_of_the_mean_size": 120.5, "mean_absolute_difference_in_changes_between_members_as_percent_of_their_mean_size": 19.7}}}]}